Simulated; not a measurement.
{"material": "amorphous SiO₂/largely crystalline HfO₂ with an oxide layer of 50% B and 50% Ca", "family": "dipole layers between amorphous silica and largely crystalline hafnia", "design": {"dopant": "Ca", "codopant": "B", "share": 50}, "added_cations_1e14_per_cm2": {"B": 3.63, "Ca": 3.63}, "method": "Learned potentials made this structure. NEP89 quenched the two films, and PET-MAD relaxed them, and then, with every mass set to 25 u, melted the middle of the stack at 5000 K, held it at 3200 K for 4.5 ps, cooled it to 1400 K in 9 ps and then to 100 K, and relaxed it. r²SCAN at 500 eV (PAW, Γ point, dipole correction) then relaxed it for up to 12 steps, towards 0.12 eV/Å. Atoms tagged 0 stayed where the potentials put them, and those tagged 2 moved as one body. The undoped stacks' and crystalline oxides' values were calculated beforehand in the DFT code, with the same PAW files. A threshold shift is the vacuum step of a blank, which is the same stack with a layer of HfO₂, less this stack's.", "check_against_measurements": "This method missed its check: for six elements, differences between mean shifts were 0.32 V off, where 0.25 was allowed and predicting no change gives 0.44. That supports a large change's direction, and not its size. The other quantities are unchecked. No measured shift was compared for B. No measured shift was compared for Ca.", "limits": "There is no silicon channel, gate metal or fixed charge, and the layer was put at the interface by hand. The potentials have no explicit long-range electrostatics. PET-MAD's energies favour large dipoles more than r²SCAN's do, so it probably exaggerates differences between layers. The slab's free faces can set its gap. The melt's height is fixed by an assumed volume for each oxide, which the added thickness mostly repeats.", "note": "This is one small glass. Its step scatters from glass to glass by 0.6 to 1.2 V, depending on the layer, so only the mean of many is a prediction. A state's shares are as the DFT code divides it among the atoms, and another division would give other shares.", "zero_of_the_shifts": "The blank only adds HfO₂ to HfO₂, which should shift nothing, yet its vacuum step lies 0.26 ± 0.05 V from that of the stack with no layer, for an unknown cause. So the zero of these shifts is unsure by about that much, and those from the blank were mostly more negative than the measured ones.", "threshold_shift_of_all_cells_V": {"mean": -0.657, "standard_error": 0.076, "cells": 128, "mean_from_the_stack_with_no_layer": -0.392}, "r2SCAN": {"vacuum_step_hafnia_less_silica_eV": -0.419, "slab_gap_eV": 3.915, "highest_filled_state_shares": {"Si": 0.01, "O": 0.93, "Hf": 0.0, "Ca": 0.02, "B": 0.03}, "lowest_empty_state_shares": {"Si": 0.33, "O": 0.59, "Hf": 0.02, "Ca": 0.06, "B": 0.01}, "threshold_shift_V": -1.723, "largest_force_left_eV_per_angstrom": 0.094, "dopants": {"B": {"effective_coordination_number": 2.93, "oxygen_bond_angstrom": 1.37, "share_of_its_oxygens_on_Si": 0.27, "share_of_its_oxygens_on_Hf": 0.45}, "Ca": {"effective_coordination_number": 3.99, "oxygen_bond_angstrom": 2.313, "share_of_its_oxygens_on_Si": 0.4, "share_of_its_oxygens_on_Hf": 0.47}}, "Si_O_Si_bridges": 44, "oxygens_on_one_Si": 8, "O_O_bonds": 0}, "structure_from_the_learned_potentials": {"cell_angstrom": [10.5, 10.5, 29.0], "elements": "Si Si O O O Si O Si Si O O Si O O Si O O O O O O Si O O Si Si Si Si O O O Si O O O O Si O Si O O O O O Si O O O Si O O Si O Si O O Si O O O Si O Si O O O O O Si O Si O Hf O Hf O O O O O O O O O Hf Hf Hf Hf O O O O O O O Hf Hf Hf O O O O O Hf Hf O O O O Hf O Hf O O O Hf O Hf Hf O Hf O O Hf O O O O Hf Hf Hf O Hf O O O O O Hf O Hf O O O O O O Ca O B O B O Ca Ca O B B O Ca O O", "tags": "110100111011100001001011010000100110001000000011011111000101111100111011111111111121212121222112112221222221222212122122121212212121112121111222111111111111111111", "positions_angstrom": [[1.372, 2.568, 14.482], [5.72, 7.552, 9.742], [6.332, 1.3, 5.378], [7.271, 4.831, 18.796], [5.314, 8.679, 8.585], [4.929, 1.329, 6.232], [4.978, 1.121, 12.27], [8.207, 2.732, 10.23], [0.671, 10.374, 12.01], [9.841, 3.925, 7.105], [8.725, 1.292, 9.676], [9.548, 9.018, 14.367], [1.105, 3.843, 11.468], [1.359, 10.039, 5.625], [8.41, 9.022, 7.572], [3.289, 8.158, 5.805], [5.456, 6.79, 6.601], [6.683, 2.59, 10.878], [3.045, 9.826, 7.818], [9.927, 9.384, 7.143], [4.556, 6.395, 10.148], [8.284, 3.799, 7.567], [2.849, 2.051, 10.648], [8.066, 9.525, 13.96], [10.483, 0.13, 6.27], [9.426, 6.135, 13.015], [7.74, 1.018, 6.152], [6.879, 6.454, 7.296], [4.402, 2.863, 6.312], [0.426, 1.409, 7.14], [0.487, 1.381, 11.41], [3.821, 6.833, 6.584], [3.861, 0.31, 5.541], [9.172, 4.6, 13.676], [10.331, 2.291, 13.818], [8.003, 7.577, 6.967], [0.567, 2.962, 7.531], [3.082, 6.84, 8.062], [1.264, 2.537, 10.591], [7.867, 2.301, 7.139], [8.279, 9.181, 9.164], [9.19, 0.723, 5.399], [6.716, 6.516, 8.915], [3.444, 5.372, 5.958], [4.472, 10.071, 8.591], [1.948, 3.514, 6.957], [7.598, 2.101, 13.282], [4.275, 10.426, 10.131], [2.856, 9.693, 6.187], [8.117, 6.429, 12.181], [9.06, 3.242, 11.498], [3.382, 5.798, 9.222], [6.154, 7.946, 11.192], [9.072, 3.064, 13.122], [8.104, 3.951, 9.158], [0.556, 2.949, 9.149], [3.469, 4.04, 6.907], [2.359, 10.295, 11.93], [7.447, 10.14, 6.934], [9.993, 9.706, 11.022], [6.609, 1.41, 12.038], [2.365, 1.308, 14.659], [1.572, 5.366, 11.58], [0.284, 6.17, 12.112], [3.98, 4.497, 8.412], [5.157, 0.792, 7.765], [2.028, 5.707, 10.062], [0.235, 9.798, 13.466], [3.586, 0.746, 11.327], [7.414, 4.981, 6.871], [8.614, 10.272, 10.345], [9.672, 7.366, 14.117], [7.755, 6.599, 19.512], [5.413, 10.107, 16.119], [7.539, 1.179, 19.473], [4.7, 2.08, 17.477], [9.282, 0.177, 19.621], [6.124, 4.347, 15.903], [4.686, 4.991, 18.545], [7.208, 6.451, 15.574], [5.795, 2.642, 19.884], [9.22, 2.69, 19.986], [2.344, 9.605, 23.613], [5.962, 7.667, 19.675], [2.342, 2.921, 22.088], [3.537, 0.578, 16.176], [5.842, 8.17, 22.094], [9.446, 9.197, 18.05], [4.093, 6.767, 21.608], [5.818, 0.07, 19.634], [9.344, 9.601, 23.618], [7.592, 9.289, 21.801], [2.342, 1.545, 23.56], [9.311, 7.982, 19.885], [2.501, 9.423, 16.329], [4.095, 0.256, 23.185], [2.195, 9.306, 18.408], [9.055, 3.9, 18.258], [2.343, 6.796, 23.563], [0.593, 9.288, 21.798], [0.596, 6.768, 21.607], [3.975, 7.839, 17.92], [0.592, 4.039, 21.795], [5.843, 2.922, 22.088], [7.594, 0.254, 23.186], [2.34, 4.354, 23.614], [7.591, 6.769, 21.607], [7.397, 0.099, 11.437], [4.092, 1.518, 21.604], [7.593, 5.505, 23.187], [0.595, 1.517, 21.602], [9.343, 2.921, 22.088], [9.582, 5.411, 19.52], [5.844, 4.35, 23.617], [8.127, 7.319, 17.586], [4.092, 5.505, 23.189], [7.594, 1.517, 21.603], [3.926, 6.504, 19.404], [0.594, 5.504, 23.186], [9.343, 6.792, 23.561], [0.621, 1.372, 19.536], [4.093, 4.039, 21.8], [2.172, 5.677, 18.785], [9.343, 8.171, 22.092], [2.375, 2.686, 20.016], [4.096, 9.291, 21.796], [9.343, 1.541, 23.556], [0.641, 7.838, 17.91], [2.344, 8.172, 22.091], [5.614, 9.289, 18.082], [0.594, 0.256, 23.184], [2.306, 7.944, 20.016], [5.851, 3.656, 17.757], [8.973, 5.245, 16.715], [5.842, 9.599, 23.622], [0.541, 10.413, 18.044], [9.344, 4.352, 23.615], [9.596, 9.388, 15.957], [3.973, 1.528, 19.45], [7.689, 2.389, 17.758], [0.655, 6.622, 19.514], [5.844, 1.539, 23.555], [7.594, 4.039, 21.798], [5.84, 6.79, 23.563], [2.829, 5.602, 12.569], [2.885, 5.604, 14.969], [2.25, 1.748, 17.409], [7.514, 0.391, 15.696], [0.97, 3.184, 15.928], [6.38, 5.385, 15.055], [7.555, 10.034, 17.844], [1.27, 2.616, 17.115], [0.359, 2.892, 18.11], [6.263, 5.34, 11.642], [6.763, 7.836, 13.352], [5.935, 5.584, 13.801], [2.686, 4.986, 13.841], [8.143, 6.305, 16.59], [3.913, 10.374, 18.176], [2.326, 7.041, 16.346], [2.26, 0.182, 19.902], [2.227, 3.679, 13.715]]}, "structure_after_r2SCAN": {"cell_angstrom": [10.5, 10.5, 29.0], "elements": "Si Si O O O Si O Si Si O O Si O O Si O O O O O O Si O O Si Si Si Si O O O Si O O O O Si O Si O O O O O Si O O O Si O O Si O Si O O Si O O O Si O Si O O O O O Si O Si O Hf O Hf O O O O O O O O O Hf Hf Hf Hf O O O O O O O Hf Hf Hf O O O O O Hf Hf O O O O Hf O Hf O O O Hf O Hf Hf O Hf O O Hf O O O O Hf Hf Hf O Hf O O O O O Hf O Hf O O O O O O Ca O B O B O Ca Ca O B B O Ca O O", "tags": "110100111011100001001011010000100110001000000011011111000101111100111011111111111121212121222112112221222221222212122122121212212121112121111222111111111111111111", "positions_angstrom": [[1.324, 2.794, 14.416], [5.689, 7.554, 9.734], [6.332, 1.3, 5.378], [6.792, 4.725, 18.53], [5.314, 8.679, 8.585], [4.929, 1.329, 6.232], [4.949, 1.114, 12.236], [8.198, 2.708, 10.205], [0.605, 10.412, 12.02], [9.841, 3.925, 7.105], [8.746, 1.295, 9.633], [9.296, 9.03, 14.256], [1.105, 3.865, 11.469], [1.359, 10.039, 5.625], [8.41, 9.022, 7.572], [3.289, 8.158, 5.805], [5.456, 6.79, 6.601], [6.656, 2.577, 10.808], [3.045, 9.826, 7.818], [9.927, 9.384, 7.143], [4.555, 6.371, 10.13], [8.284, 3.799, 7.567], [2.813, 2.044, 10.648], [7.8, 9.399, 13.773], [10.483, 0.13, 6.27], [9.338, 6.202, 12.953], [7.74, 1.018, 6.152], [6.879, 6.454, 7.296], [4.402, 2.863, 6.312], [0.426, 1.409, 7.14], [0.438, 1.428, 11.444], [3.821, 6.833, 6.584], [3.861, 0.31, 5.541], [9.043, 4.683, 13.606], [10.29, 2.461, 13.792], [8.003, 7.577, 6.967], [0.567, 2.962, 7.531], [3.082, 6.84, 8.062], [1.239, 2.55, 10.603], [7.867, 2.301, 7.139], [8.279, 9.181, 9.164], [9.19, 0.723, 5.399], [6.716, 6.516, 8.915], [3.444, 5.372, 5.958], [4.472, 10.071, 8.591], [1.948, 3.514, 6.957], [7.56, 2.115, 13.223], [4.215, 10.419, 10.122], [2.856, 9.693, 6.187], [8.052, 6.54, 12.11], [9.006, 3.291, 11.466], [3.364, 5.793, 9.221], [6.09, 8.03, 11.152], [8.992, 3.136, 13.096], [8.104, 3.951, 9.158], [0.556, 2.949, 9.149], [3.469, 4.04, 6.907], [2.292, 10.294, 11.937], [7.447, 10.14, 6.934], [10.007, 9.733, 10.962], [6.574, 1.415, 11.991], [2.227, 1.463, 14.458], [1.507, 5.41, 11.522], [0.202, 6.187, 12.05], [3.98, 4.497, 8.412], [5.157, 0.792, 7.765], [1.97, 5.699, 9.991], [0.017, 9.864, 13.437], [3.535, 0.733, 11.328], [7.414, 4.981, 6.871], [8.612, 10.282, 10.324], [9.63, 7.39, 14.089], [7.267, 6.483, 19.272], [4.989, 9.974, 15.904], [7.044, 1.076, 19.246], [4.248, 1.979, 17.197], [8.79, 0.076, 19.415], [5.825, 4.163, 15.626], [4.225, 4.938, 18.215], [6.858, 6.296, 15.3], [5.293, 2.56, 19.613], [8.734, 2.591, 19.739], [1.834, 9.517, 23.365], [5.472, 7.57, 19.415], [1.832, 2.833, 21.839], [3.173, 0.489, 15.98], [5.332, 8.082, 21.845], [8.972, 9.104, 17.882], [3.583, 6.678, 21.359], [5.333, -0.035, 19.436], [8.834, 9.513, 23.37], [7.082, 9.2, 21.552], [1.832, 1.457, 23.312], [8.81, 7.875, 19.649], [2.03, 9.385, 16.082], [3.585, 0.167, 22.937], [1.736, 9.214, 18.182], [8.58, 3.786, 18.05], [1.833, 6.707, 23.314], [0.083, 9.2, 21.549], [0.086, 6.679, 21.358], [3.438, 7.746, 17.695], [0.082, 3.95, 21.546], [5.333, 2.834, 21.839], [7.084, 0.166, 22.938], [1.83, 4.265, 23.366], [7.081, 6.68, 21.359], [7.383, 0.134, 11.373], [3.582, 1.429, 21.355], [7.083, 5.417, 22.938], [0.085, 1.428, 21.354], [8.833, 2.832, 21.839], [9.079, 5.308, 19.306], [5.334, 4.261, 23.368], [7.657, 7.212, 17.344], [3.582, 5.417, 22.94], [7.084, 1.428, 21.355], [3.41, 6.383, 19.15], [0.084, 5.416, 22.937], [8.833, 6.704, 23.312], [0.153, 1.266, 19.294], [3.583, 3.951, 21.551], [1.675, 5.508, 18.644], [8.833, 8.082, 21.843], [1.863, 2.602, 19.759], [3.586, 9.203, 21.548], [8.833, 1.452, 23.308], [0.168, 7.73, 17.666], [1.834, 8.083, 21.842], [5.144, 9.163, 17.907], [0.084, 0.167, 22.935], [1.796, 7.843, 19.771], [5.385, 3.562, 17.492], [8.597, 5.154, 16.519], [5.332, 9.511, 23.373], [0.071, 10.296, 17.866], [8.834, 4.263, 23.366], [9.186, 9.43, 15.824], [3.47, 1.44, 19.209], [7.217, 2.272, 17.52], [0.164, 6.516, 19.275], [5.334, 1.451, 23.306], [7.084, 3.951, 21.549], [5.33, 6.702, 23.314], [2.783, 5.763, 12.438], [3.099, 5.919, 14.795], [1.803, 1.593, 17.289], [7.107, 0.292, 15.544], [0.995, 3.387, 15.889], [6.134, 5.158, 14.75], [7.07, 9.922, 17.652], [0.943, 2.582, 16.977], [-0.159, 2.73, 17.787], [6.462, 5.212, 11.35], [6.44, 7.684, 13.302], [5.849, 5.262, 13.438], [2.755, 5.223, 13.744], [7.747, 6.19, 16.366], [3.464, 10.268, 17.959], [1.825, 7.093, 15.99], [1.801, 0.083, 19.687], [2.189, 3.949, 13.741]]}, "run_times": ["melt and quench of 2 cells with the learned potential PET-MAD, 64 runs (162 atoms): 2,116 to 6,489 s each on 4 vCPUs (AMD EPYC, Intel Xeon).", "r²SCAN relaxation, 128 runs (162 atoms): 113 to 1,052 s each on 16 vCPUs (AMD EPYC, Intel Xeon).", "HSE06 single point, 4 runs (162 atoms): 430 to 796 s each on 16 vCPUs (AMD EPYC, Intel Xeon)."]}